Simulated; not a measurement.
{"formula": "Nb4OTe9I4", "space_group": "C2/c", "property": "spin–orbit splittings at the band edges", "method": {"name": "r²SCAN with spin–orbit coupling", "program": "dft", "known_error": "In our tests on 11 semiconductors with no atom heavier than tellurium, r²SCAN's split-off energies were typically 5% under the measured ones (in Carrier and Wei, arXiv:cond-mat/0403409), while its gaps are usually too narrow, and its spin splittings have had only one test against measurement (Sakano et al., arXiv:1205.3005)."}, "notes": ["The bands, and so the gap, were made self-consistent with spin–orbit coupling, with no atom moved.", "The crystal has an inversion, which with time reversal keeps every level twofold, so no band's spins are split.", "Coordinates of k are in the reciprocal axes of the conventional cell."], "caution": "The crystal's structure or ground state is in some doubt; see the notes after the results.", "values": {"r²SCAN_gap_without_the_coupling_eV": 0.4, "r²SCAN_gap_with_the_coupling_eV": 0.41, "valence_top_at": "near k = (0, 0.21, 0)", "conduction_bottom_at": "zone-boundary point k = (1, 0, 0)", "valence_spin_splitting_meV": 0, "valence_spin_splitting_coefficient_α_eV_Å": 0, "conduction_spin_splitting_meV": 0, "conduction_spin_splitting_coefficient_α_eV_Å": 0}, "structure": {"cell": {"a": 22.28, "b": 6.233, "c": 20.093, "beta": 122.67}, "sites": [["Nb", "8f", 0.0631, 0.0646, 0.3571], ["Nb", "8f", 0.0797, 0.3052, 0.236], ["O", "4e", 0, 0.2468, 0.25], ["Te", "4e", 0, 0.7034, 0.25], ["Te", "8f", 0.0253, 0.363, 0.4329], ["Te", "8f", 0.0558, -0.0021, 0.6231], ["Te", "8f", 0.1726, 0.3679, 0.4054], ["Te", "8f", 0.181, -0.0042, 0.8365], ["I", "8f", 0.1428, 0.1863, 0.9964], ["I", "8f", 0.1743, 0.4357, 0.7189]], "relaxed_in": "r²SCAN+rVV10", "starting_structure": "a calculated one from the Materials Project"}, "ground_state": {"method": "r²SCAN+rVV10", "program": "dft", "energy_above_hull_meV_per_atom": 11, "magnetic_order": "none"}, "notes_on_the_results": {"notes": ["Without the coupling, neither edge is a threefold level that lies clear of the other bands, so no split-off energy is given.", "The remaining notes are on the crystal's structure and ground state.", "The ground state's band edges weren't searched for again with spin–orbit coupling, so its gap with that may be too wide.", "In r²SCAN+rVV10, a gap as narrow as this crystal's is often half the real one, or less."]}, "run_times": {"this_property": ["r²SCAN single point (36 atoms, 10 k-points): 39 s on 4 vCPUs (Intel Xeon).", "r²SCAN single point (36 atoms, 36 k-points): 18 s on 16 vCPUs (AMD EPYC).", "r²SCAN single point with band energies, 2 runs (36 atoms, 20 k-points): 46 s (bands at 41 k-points) and 74 s (bands at 61 k-points) on 16 vCPUs (AMD EPYC).", "r²SCAN+SOC single point with band energies (36 atoms, 24 k-points, with a search for the band edges over many further k-points): 91 s on 16 vCPUs (AMD EPYC).", "Together these used 64 vCPU-minutes."]}}